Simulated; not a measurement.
{"formula": "Zr5Al3N", "space_group": "P6_3/mcm", "property": "shifts of the vibrations at Γ with pressure", "method": {"name": "harmonic modes at Γ, from force constants by perturbation theory in r²SCAN, in cells with 2% less and more volume, with the shape and atoms relaxed", "program": "The DFT code, with our own scripts for the modes and their slopes", "known_error": "In our only test on a metal, Sb, the slope was nearly twice the measured one, while in 14 insulators without moments, half of 62 measured slopes, all under 10 cm⁻¹ per GPa, were met within 0.4."}, "notes": ["A Grüneisen parameter is −d ln ν/d ln V, and a slope is that times the frequency over the bulk modulus, both at zero pressure and 0 K.", "Under 50 cm⁻¹ neither a Grüneisen parameter nor a slope counts as a value, since a small error in the forces can change them much.", "In our tests, two codes' Grüneisen parameters differed by up to 0.15 for lines above 170 cm⁻¹, and mostly by up to 0.4 for those from 90 to 150, and none under 90 was compared. For a line near 90 cm⁻¹ that pressure softens fast, they were −5.9 and −4.4.", "In our tests on 20 non-magnetic metals in r²SCAN, 1.5 times the k-points along each axis changed the highest line's Grüneisen parameter by 3% or less in 18, and by 10 and 14% in the other two.", "The k-points can move a metal's low modes far: in our tests a denser mesh raised one by half in one metal, and made a large imaginary one real in another."], "caution": "Some of these results are doubtful; see the notes after them.", "structure": {"cell": {"a": 8.228, "c": 5.644}, "sites": [["Zr", "4d", "1/3", "2/3", 0], ["Zr", "6g", 0.2228, 0, 0.25], ["Al", "6g", 0.597, 0, 0.25], ["N", "2b", 0, 0, 0]], "relaxed_in": "r²SCAN", "starting_structure": "a calculated one from the Materials Project"}, "values": {"highest_mode_slope_cm-1_per_GPa": 7.3, "highest_mode_gruneisen_parameter": 1.51, "least_gruneisen_parameter_of_modes_from_50_cm-1": -0.1, "modes": [{"frequency_cm-1": 28, "symmetry": "E1g", "allowed_in": "Raman", "gruneisen_parameter": null, "slope_cm-1_per_GPa": null, "kinetic_energy_and_motion": "Zr 71%, Al 29%"}, {"frequency_cm-1": 116, "symmetry": "A2u", "allowed_in": "infrared", "gruneisen_parameter": 1.9, "slope_cm-1_per_GPa": 1.9, "kinetic_energy_and_motion": "Zr 88%"}, {"frequency_cm-1": 122, "symmetry": "E1g", "allowed_in": "Raman", "gruneisen_parameter": 2.7, "slope_cm-1_per_GPa": 2.8, "kinetic_energy_and_motion": "Zr 99%"}, {"frequency_cm-1": 123, "symmetry": "E1u", "allowed_in": "infrared", "gruneisen_parameter": 1.4, "slope_cm-1_per_GPa": 1.5, "kinetic_energy_and_motion": "Zr 89%"}, {"frequency_cm-1": 125, "symmetry": "E2g", "allowed_in": "Raman", "gruneisen_parameter": 1.2, "slope_cm-1_per_GPa": 1.2, "kinetic_energy_and_motion": "Zr 89%"}, {"frequency_cm-1": 145, "symmetry": "E2g", "allowed_in": "Raman", "gruneisen_parameter": 2.2, "slope_cm-1_per_GPa": 2.7, "kinetic_energy_and_motion": "Zr 99%"}, {"frequency_cm-1": 147, "symmetry": "A2g", "allowed_in": "neither Raman nor infrared", "gruneisen_parameter": 0.0, "slope_cm-1_per_GPa": 0.1, "kinetic_energy_and_motion": "Zr 90%"}, {"frequency_cm-1": 148, "symmetry": "E2u", "allowed_in": "neither Raman nor infrared", "gruneisen_parameter": 1.4, "slope_cm-1_per_GPa": 1.7, "kinetic_energy_and_motion": "Zr 89%"}, {"frequency_cm-1": 156, "symmetry": "B1g", "allowed_in": "neither Raman nor infrared", "gruneisen_parameter": 1.1, "slope_cm-1_per_GPa": 1.4, "kinetic_energy_and_motion": "Zr 100%"}, {"frequency_cm-1": 172, "symmetry": "E2u", "allowed_in": "neither Raman nor infrared", "gruneisen_parameter": 1.28, "slope_cm-1_per_GPa": 1.9, "kinetic_energy_and_motion": "Zr 99%"}, {"frequency_cm-1": 179, "symmetry": "E2g", "allowed_in": "Raman", "gruneisen_parameter": 1.31, "slope_cm-1_per_GPa": 2.0, "kinetic_energy_and_motion": "Zr 92%"}, {"frequency_cm-1": 185, "symmetry": "B1u", "allowed_in": "neither Raman nor infrared", "gruneisen_parameter": 0.71, "slope_cm-1_per_GPa": 1.1, "kinetic_energy_and_motion": "Zr 99%"}, {"frequency_cm-1": 188, "symmetry": "B2u", "allowed_in": "neither Raman nor infrared", "gruneisen_parameter": 1.33, "slope_cm-1_per_GPa": 2.1, "kinetic_energy_and_motion": "Zr 97%"}, {"frequency_cm-1": 190, "symmetry": "B2g", "allowed_in": "neither Raman nor infrared", "gruneisen_parameter": 0.74, "slope_cm-1_per_GPa": 1.2, "kinetic_energy_and_motion": "Zr 56%, Al 44%"}, {"frequency_cm-1": 194, "symmetry": "E1u", "allowed_in": "infrared", "gruneisen_parameter": 1.25, "slope_cm-1_per_GPa": 2.1, "kinetic_energy_and_motion": "Zr 96%"}, {"frequency_cm-1": 204, "symmetry": "A2g", "allowed_in": "neither Raman nor infrared", "gruneisen_parameter": -0.1, "slope_cm-1_per_GPa": -0.2, "kinetic_energy_and_motion": "Zr 96%"}, {"frequency_cm-1": 218, "symmetry": "B2g", "allowed_in": "neither Raman nor infrared", "gruneisen_parameter": 2.19, "slope_cm-1_per_GPa": 4.0, "kinetic_energy_and_motion": "Al 56%, Zr 44%"}, {"frequency_cm-1": 222, "symmetry": "B1u", "allowed_in": "neither Raman nor infrared", "gruneisen_parameter": 0.05, "slope_cm-1_per_GPa": 0.1, "kinetic_energy_and_motion": "Zr 99%"}, {"frequency_cm-1": 229, "symmetry": "E2u", "allowed_in": "neither Raman nor infrared", "gruneisen_parameter": 1.57, "slope_cm-1_per_GPa": 3.0, "kinetic_energy_and_motion": "Al 89%"}, {"frequency_cm-1": 240, "symmetry": "E1g", "allowed_in": "Raman", "gruneisen_parameter": 1.63, "slope_cm-1_per_GPa": 3.3, "kinetic_energy_and_motion": "Al 71%, Zr 29%"}, {"frequency_cm-1": 248, "symmetry": "A1g", "allowed_in": "Raman", "gruneisen_parameter": 1.11, "slope_cm-1_per_GPa": 2.3, "kinetic_energy_and_motion": "Zr 94%"}, {"frequency_cm-1": 250, "symmetry": "A2u", "allowed_in": "infrared", "gruneisen_parameter": 1.19, "slope_cm-1_per_GPa": 2.5, "kinetic_energy_and_motion": "Al 73%, Zr 26%"}, {"frequency_cm-1": 278, "symmetry": "B1u", "allowed_in": "neither Raman nor infrared", "gruneisen_parameter": 1.38, "slope_cm-1_per_GPa": 3.2, "kinetic_energy_and_motion": "Al 98%"}, {"frequency_cm-1": 282, "symmetry": "E1u", "allowed_in": "infrared", "gruneisen_parameter": 1.52, "slope_cm-1_per_GPa": 3.6, "kinetic_energy_and_motion": "Al 82%"}, {"frequency_cm-1": 288, "symmetry": "A1g", "allowed_in": "Raman", "gruneisen_parameter": 1.41, "slope_cm-1_per_GPa": 3.4, "kinetic_energy_and_motion": "Al 94%"}, {"frequency_cm-1": 298, "symmetry": "E2g", "allowed_in": "Raman", "gruneisen_parameter": 1.5, "slope_cm-1_per_GPa": 3.8, "kinetic_energy_and_motion": "Al 83%, Zr 17%"}, {"frequency_cm-1": 314, "symmetry": "E2g", "allowed_in": "Raman", "gruneisen_parameter": 1.43, "slope_cm-1_per_GPa": 3.8, "kinetic_energy_and_motion": "Al 96%"}, {"frequency_cm-1": 323, "symmetry": "B2u", "allowed_in": "neither Raman nor infrared", "gruneisen_parameter": 1.28, "slope_cm-1_per_GPa": 3.5, "kinetic_energy_and_motion": "Al 97%"}, {"frequency_cm-1": 325, "symmetry": "E1u", "allowed_in": "infrared", "gruneisen_parameter": 1.38, "slope_cm-1_per_GPa": 3.8, "kinetic_energy_and_motion": "Al 85%"}, {"frequency_cm-1": 337, "symmetry": "A2u", "allowed_in": "infrared", "gruneisen_parameter": 2.16, "slope_cm-1_per_GPa": 6.1, "kinetic_energy_and_motion": "N 97%; stretches Zr–N"}, {"frequency_cm-1": 337, "symmetry": "A2g", "allowed_in": "neither Raman nor infrared", "gruneisen_parameter": 1.33, "slope_cm-1_per_GPa": 3.8, "kinetic_energy_and_motion": "Al 86%"}, {"frequency_cm-1": 403, "symmetry": "E2u", "allowed_in": "neither Raman nor infrared", "gruneisen_parameter": 1.33, "slope_cm-1_per_GPa": 4.5, "kinetic_energy_and_motion": "N 98%; stretches Zr–N"}, {"frequency_cm-1": 444, "symmetry": "E1u", "allowed_in": "infrared", "gruneisen_parameter": 1.33, "slope_cm-1_per_GPa": 5.0, "kinetic_energy_and_motion": "N 91%; stretches Zr–N"}, {"frequency_cm-1": 569, "symmetry": "B1u", "allowed_in": "neither Raman nor infrared", "gruneisen_parameter": 1.51, "slope_cm-1_per_GPa": 7.3, "kinetic_energy_and_motion": "N 100%; stretches Zr–N"}], "bulk_modulus_GPa": 119, "percent_change_of_axes_for_1_percent_of_volume": {"a": 0.29, "c": 0.42}}, "ground_state": {"method": "r²SCAN", "program": "dft", "energy_above_hull_meV_per_atom": 52, "magnetic_order": "none"}, "notes_on_the_results": {"notes": ["If it's really a metal, free electrons largely hide the infrared lines.", "A separate calculation of its harmonic spectrum, by frozen waves, found no imaginary mode at its own wavevectors."]}, "run_times": {"this_property": ["r²SCAN relaxation in a fixed cell, 7 runs (18 atoms, 324 k-points): from 8 s to 25 s (both of those: 2 steps) on 16 vCPUs, summing to 2.0 min.", "r²SCAN DFPT Γ-point phonons with their ground state, 3 runs (18 atoms, 324 k-points): 10 to 26 min each on 16 vCPUs, summing to 59 min.", "Together these used 16 vCPU-hours."]}}